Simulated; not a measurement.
{"formula": "Ba4Ir3O10", "space_group": "Cmce", "property": "magnetic moments under pressure", "method": {"name": "r²SCAN, from cells of slightly less and more volume with the shape and atoms relaxed, at 0 K", "program": "dft", "known_error": "In our tests of r²SCAN on three strongly magnetic metals, the net moment's fall with pressure was within 12% of the measured one in two of them, but three times too small in YFe₂, and in 29 crystals whose d ln m/d ln V was 1 or more, another meta-GGA found no magnetic order in half, and typically differed by a factor of two in the rest."}, "notes": ["The values leave out spin–orbit coupling.", "The remaining notes are on the crystal's structure and ground state.", "Without a U, r²SCAN can turn an insulating oxide or halide with moments into a metal.", "r²SCAN can give a metal moments that are too large, or that the real one lacks, and can choose the wrong order."], "caution": "The crystal's structure or ground state is in some doubt; see the notes after the results.", "values": {"log_moment_slope_with_log_volume": 0.17, "hydrostatic_bulk_modulus_GPa": 108}, "structure": {"cell": {"a": 5.775, "b": 13.263, "c": 13.263}, "sites": [["Ba", "8f", 0, 0.0392, 0.3606], ["Ba", "8f", 0, 0.2425, 0.1197], ["Ir", "4a", 0, 0, 0], ["Ir", "8f", 0, 0.121, 0.8514], ["O", "8e", 0.25, 0.3925, 0.25], ["O", "8f", 0, 0.0393, 0.1484], ["O", "8f", 0, 0.2309, 0.339], ["O", "16g", 0.2292, 0.1125, 0.9671]], "relaxed_in": "r²SCAN", "starting_structure": "a measured one from the Crystallography Open Database"}, "ground_state": {"method": "r²SCAN", "program": "dft", "energy_above_hull_meV_per_atom": 0, "magnetic_order": "ferromagnetic", "kind_of_order_is_decided_in_this_method": false}, "notes_on_the_results": {"notes": ["With 2% less and more volume (steps of 0.02 in ln V), and the shape and atoms relaxed, in the same magnetic order, the pressure changes by +2.28 and −2.03 GPa, which is a bulk modulus of 108 GPa. Each 1% of volume changes a by 0.33%, b by 0.27% and c by 0.40%.", "The integral of the spin density's size, which is 0.07 μB per atom, changes by −0.35% when squeezed and by +0.35% when stretched, so d ln m/d ln V is 0.17. The net moment doesn't change.", "The remaining notes are on the crystal's structure and ground state.", "The magnetic order is undecided, since the lowest states are too close to rank with confidence.", "Spin–orbit coupling takes the ground state's density of states at the Fermi level from 0.07 to 0.32 per eV per atom.", "Spin–orbit coupling takes the ground state's largest spin moment from 0.21 to 0.11 μB."]}, "run_times": {"this_property": ["r²SCAN relaxation in a fixed cell, 6 runs (34 atoms, 80 k-points, spin-polarised): from 67 s (3 steps) to 1.8 min (6 steps) on 16 vCPUs (AMD EPYC), summing to 8.6 min."]}}